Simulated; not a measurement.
{"formula": "RbAuF6", "space_group": "R-3", "property": "large polarons", "method": {"name": "r²SCAN, by Fröhlich's model and Feynman's solution of it, from the band masses, the Born charges and the vibrations at Γ", "program": "dft", "known_error": "In our tests on six simple semiconductors and halides, the electrons' coupling lay within 20% of the value that follows from measurements in five (listed by Devreese, arXiv:cond-mat/0004497) and was half of it in CuCl (whose measured phonon we took from memory), and holes, edges of d or f bands and compounds of Pb, Bi or Po weren't tested."}, "notes": ["Spin–orbit coupling is left out. Where an edge is made of the levels of Au, other than s levels, it can change that carrier's mass severalfold, and the other values change with the mass.", "Masses are in electron masses, at the polar phonons' energy from each band edge, and α is the Fröhlich coupling. The model leaves out short-range forces, which can trap a carrier whatever its α.", "Here k is in the reciprocal vectors of the cell that is given.", "The remaining notes are on the crystal's structure and ground state.", "In our tests on compounds of Rh, Ir, Pd, Pt or Au with oxygen or a halogen, the gap in r²SCAN was typically 30 to 50% narrower than HSE06's, which may itself be too wide."], "caution": "Some of these results are doubtful; see the notes after them.", "values": {"electron_frohlich_coupling": 15.5, "electron_polaron_binding_meV": null, "electron_polaron_mass_m_e": null, "hole_frohlich_coupling": 11.6, "hole_polaron_binding_meV": null, "hole_polaron_mass_m_e": null, "mean_longitudinal_polar_phonon_meV": 20}, "structure": {"cell": {"a": 7.623, "c": 7.556}, "sites": [["Rb", "3a", 0, 0, 0], ["Au", "3b", 0, 0, 0.5], ["F", "18f", 0.0558, 0.2234, 0.6505]], "relaxed_in": "r²SCAN", "starting_structure": "a calculated one from the Materials Cloud three-dimensional crystals database, as copied in the data set Massive Atomic Diversity"}, "ground_state": {"method": "r²SCAN", "program": "dft", "energy_above_hull_meV_per_atom": 0, "magnetic_order": "none"}, "notes_on_the_results": {"notes": ["ε∞ is 2.45 and ε₀ is 4.52, and 1/ε∞ − 1/ε₀, as a mean over directions, is 0.187. The longitudinal polar modes that screen most lie between 12 and 81 meV. One mean stands for them only roughly.", "Electrons, at the zone-boundary point k = (0.5, 0.5, 0): the conductivity mass is 6.0, and α uses ⟨√m⟩² = 8.9. Summed over the polar modes, α is 15.51, and with a mean phonon of 20 meV the length √(ħ/2mω) is 4.6 Å. The polaron is bound by 572 meV, and its mass is 13000. With the band's anisotropy, the coupling adds to the polaron's mass, to first order, as α = 24.22 would in a round band. By direction and band, the masses run from about 2.0 to 75 or more, so one mass stands for them only roughly. The polaron's binding and mass count as no value, since so strongly coupled a carrier may well trap itself and hop, which a large polaron's model doesn't describe. Many carriers would lie further from the edge than the band was followed, so the conductivity mass and the polaron's mass are rough.", "Holes, at the zone-boundary point k = (0.5, 0.5, 0): the conductivity mass is 4.8, and α uses ⟨√m⟩² = 4.9. Summed over the polar modes, α is 11.61, and with a mean phonon of 20 meV the length √(ħ/2mω) is 6.2 Å. The polaron is bound by 345 meV, and its mass is 1300. The polaron's binding and mass count as no value, since so strongly coupled a carrier may well trap itself and hop, which a large polaron's model doesn't describe.", "Each band within 0.12 eV of an edge is calculated out to 0.4 Å⁻¹ from it, and interpolated smoothly between the calculated directions. The conductivity mass is from the carriers' mean squared speed in those bands, by Boltzmann's weights. Their kT is set to two fifths of the phonons' energy, so that a parabolic band's current would be carried at that energy.", "For the coupling and the range of masses, a band is taken as a parabola in each direction, which understates α and the polaron's mass where it flattens further out. Where it doesn't reach the phonons' energy, the parabola is fitted where it comes nearest to that, and is rough. In the coupling, a split-off band counts by its Boltzmann factor at 300 K, or is left out if it's over 0.04 eV away and flat in some direction. A polaron's mass is the conductivity mass times the factor that Feynman's whole solution gives for the ellipsoid that best fits its band."]}, "run_times": {"this_property": ["r²SCAN DFPT Γ-point phonons, permittivity and Born charges with their ground state (8 atoms, 128 k-points, further k-points of its own for the field's response): 17 s on 16 vCPUs (AMD EPYC).", "r²SCAN single point with band energies (8 atoms, 81 k-points, bands at 189 k-points): 16 s on 4 vCPUs (AMD EPYC).", "Together these used 5.6 vCPU-minutes."]}}